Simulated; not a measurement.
{"property": "capture of carriers at a defect's level", "host": "α-Al₂O₃", "formula": "Al2O3", "space_group": "R-3c", "defect": "Bi on a site of Al", "symbol": "Bi_Al", "level": "(+2/+1)", "series": ["Capture at the levels of Bi_Al in α-Al₂O₃", "Capture at the (+2/+1) level of Bi_Al in α-Al₂O₃, alone and with a neighbouring defect", "Capture at the (+2/+1) level of defects on a site of Al in α-Al₂O₃", "Capture at the (+2/+1) level of Bi on a cation's site, in several hosts"], "method": "Every value is calculated by DFT, and not measured, in our plane-wave PAW DFT code. Each is under its method's name: the screened hybrid HSE06; DD-r²SCAN, which is r²SCAN with a share of 1/ε∞ = 0.322 of unscreened exact exchange; the middle-range hybrid HISS; or plain r²SCAN, whose gap is too narrow. The cell has 190 sites, on r²SCAN's lattice, with one mean-value k-point and smooth cutoffs centred on 510 eV (HSE06 and HISS) and 540 eV (DD-r²SCAN and r²SCAN). Each charge's start came from a search of many sites, shapes and spins in r²SCAN and HSE06. HSE06 relaxed those starts. To find two states that a downhill path joins, one charge's structure is then given the other charge and relaxed. Each method relaxed both states at those spins, and followed each along the line through the minima, with closed shells kept unpolarised. Lower electronic states were searched for at both minima's structures, and not at the other points. The points take a looser SCF tolerance than the default, which moved a test's energy by under 0.2 meV. Where the carrier leaves its orbital on the defect, the difference of the two curves is extended as a straight line. Levels have Kumagai and Oba's correction (Phys. Rev. B 89, 195205), and count from that method's own band edges. The ions beyond the cell are added, as a second vibration that a point charge displaces, to the relaxation energies, Huang–Rhys factors, light, barriers and cross-sections. Cross-sections follow Alkauskas, Yan and Van de Walle (Phys. Rev. B 90, 075202), on each method's anharmonic curves. All take HSE06's electron–phonon coupling with the bands within 26 meV of the edge, uncorrected for the cell's charge, and a point charge's Sommerfeld factor at HSE06's harmonic mean mass. That analysis is by our own code. There is no spin–orbit coupling, dispersion term, vibrational entropy or narrowing of the gap by vibrations.", "lab_check": {"result": "This kind missed most of the marks that were set before it was compared with measurements. Only its levels passed. The figures are HSE06's, mostly for Si, Ge and GaN, and no gate oxide or silicon nitride was checked.", "levels": "Passed in HSE06 and DD-r²SCAN, and missed in the other two. 55 of 57 were found, and missed by 0.13 eV on average (10% of the gap), and by up to 0.67. DD-r²SCAN's missed by 0.13, HISS's by 0.18 and r²SCAN's by 0.28. Differences within a host missed by 0.14 eV, which is 90% of their mean size, though those over 0.2 eV had the right sign in 93% of pairs. The only three in oxides (Ga₂O₃ and ZnO) were all about 0.4 eV too shallow (34 to 71% of their depth). HSE06's gaps of GaN and AlN are 8% too narrow, and the other hybrids' 5 to 16% too wide. Oxides' gaps may be further off.", "relaxation_energies": "Missed. 20 were too large by 0.17 eV on average (53% of the measured mean), as an offset and not a factor, and the other hybrids' were larger still. In GaN about 0.07 eV of that comes from how the measured ones are defined. Changes within a host were good to 28%, and those over 0.1 eV had the right sign in 96% of pairs. Ten phonon energies were 37% too low, largely as they leave out the ions beyond the cell.", "light": "Missed. All 16 energies were too low, by 0.45 eV on average (17%; DD-r²SCAN's missed by 12% and HISS's by 11%) and by up to 1.3 in ZnO, though changes over 0.2 eV within a host all had the right sign. Ten widths in GaN were within 11% on average, but their order was unreliable.", "cross_sections": "Missed badly. 30 of 44 got a value. The 16 that release under three times their relaxation energy were off by a median factor of 10, and by up to 10⁵. The other 14 were off by a median factor of about 6,000, and by up to 10¹⁰ or more, nearly all too low, as were all 7 at attractive centres.", "barriers": "Missed. The cross-sections' own had a value for only 11, which missed by 0.02 eV on average, or as much as their size. Of the 16 classical barriers on the curves, 8 were under 0.1 eV, and the rest were 0.12 to 2.3 eV. So a high barrier or a small cross-section here doesn't show that the real capture is slow."}, "known_error": "A random sample, of 69 levels of 25 defects, was repeated in HSE06 in a cell about twice as large, at one k-point. In gaps over 2 eV the levels moved by 0.3% of the gap on average, the relaxation energies by 1.5% of their mean and the barriers by 5% of theirs. In narrower gaps those were 1.3%, 7% and 27%, the last mostly in a few cases. Cross-sections typically moved under twofold, but at worst by over 10⁵ (in Ge). By the later, fuller set of those repeats, about one in nine distances between the minima, and one in seven Huang–Rhys factors, moved by 10% or more. Searching 26 crossings in all coordinates changed their barriers by about 20% of their mean, and lowered 5 by over 0.1 eV. In a small cell, VASP's HSE06 repeated 172 sums of the two relaxation energies to 0.3% of their mean in the wider gaps, and to 0.5% in the narrower. In one more it ended in another electronic state, and was 55% higher. A barrier that rests on an extended curve is rough. Searching 47 defects again, with three times the random moves, found a state that was over 0.1 eV lower at 5 of their 154 stable charges (3%), all in oxides.", "definitions": "Q is the mass-weighted distance along the straight line from the higher charge's minimum (x = 0) to the lower's (x = 1). A charge's relaxation energy is its energy at the other's structure above its own minimum. Its phonon energy is from the cell's curvature along Q about that minimum, and its Huang–Rhys factor counts the phonons in its relaxation. A barrier on the curves is the least classical energy at which the two states meet, with the carrier at its band's edge. Tunnelling or a crossing off the line can make a real activation energy far lower, and a repulsive centre's field adds to it. Marcus's is (released − λ)²/4λ, for the mean relaxation energy λ, where the two are within twofold. A capture is inverted if it releases more than the final charge's relaxation energy. Light's energies are vertical ones, between the level and that band's edge. They're given where they lie in the gap and both charges keep the carrier on the defect, and don't show that it glows. A width is at half height, for a Gaussian. It takes one vibration along the line for all those in the cell, and so is narrower than they would give wherever soft and stiff ones both take part. A cross-section is for direct capture by many phonons alone, into one final structure, and is the coefficient over √(3kT/m), with the density-of-states mass. It leaves out capture through excited or hydrogen-like states, other vibrations, Auger capture and light, so a real one can be far larger. The carrier is taken to be in its band, though many oxides trap holes by themselves. A host's atom between the sites, with an empty site beside it, has sometimes just swung aside by about 1 Å, with its bonds whole. A small v is a vacancy.", "band_gap_eV": {"HSE06": 8.11, "DD-r²SCAN": 10.15, "HISS": 9.45, "r²SCAN": 7.15}, "level_above_valence_band_eV": {"HSE06": 2.53, "DD-r²SCAN": 3.58, "HISS": 3.22, "r²SCAN": 1.68}, "distance_between_the_minima_u½Å": {"HSE06": 2.59, "DD-r²SCAN": 2.63, "HISS": 2.63, "r²SCAN": 2.56}, "longest_move_of_an_atom_Å": {"HSE06": 0.15, "DD-r²SCAN": 0.16, "HISS": 0.16, "r²SCAN": 0.14}, "part_of_each_relaxation_energy_from_ions_beyond_the_cell_eV": 0.39, "states": [{"charge": 2, "net_spin_μB": 0, "structure_in_HSE06": "One Bi lies on a 6-fold site of Al, with 6 O at 1.99 to 2.09 Å.", "relaxation_energy_eV": {"HSE06": 1.37, "DD-r²SCAN": 1.52, "HISS": 1.55, "r²SCAN": 1.22}, "phonon_energy_meV": {"HSE06": 36, "DD-r²SCAN": 38, "HISS": 39, "r²SCAN": 34}, "Huang_Rhys_factor": {"HSE06": 30.0, "DD-r²SCAN": 33.0, "HISS": 33.0, "r²SCAN": 28.0}}, {"charge": 1, "net_spin_μB": 1, "structure_in_HSE06": "One Bi lies on a 6-fold site of Al, with 6 O at 2.07 to 2.22 Å.", "relaxation_energy_eV": {"HSE06": 1.55, "DD-r²SCAN": 1.7, "HISS": 1.72, "r²SCAN": 1.43}, "phonon_energy_meV": {"HSE06": 37, "DD-r²SCAN": 39, "HISS": 39, "r²SCAN": 35}, "Huang_Rhys_factor": {"HSE06": 35.0, "DD-r²SCAN": 37.0, "HISS": 38.0, "r²SCAN": 33.0}}], "electron_capture": {"reaction": "Bi_Al(+2) + e⁻ → Bi_Al(+1)", "centre": "attractive", "energy_released_eV": {"HSE06": 5.59, "DD-r²SCAN": 6.57, "HISS": 6.23, "r²SCAN": 5.47}, "barrier_rests_on_an_extended_curve_in": "HSE06 and r²SCAN", "barrier_on_the_curves_eV": {"HSE06": "over 2.5", "DD-r²SCAN": "over 2.5", "HISS": "over 2.5", "r²SCAN": "over 2.5"}, "Marcus's_barrier_eV": {"HSE06": "over 2.5", "DD-r²SCAN": "over 2.5", "HISS": "over 2.5", "r²SCAN": "over 2.5"}, "emitted_light_eV": {"HSE06": 4.04, "DD-r²SCAN": 4.87, "HISS": 4.51, "r²SCAN": 4.04}, "its_width_at_0_K_eV": {"HSE06": 0.71, "DD-r²SCAN": 0.74, "HISS": 0.74, "r²SCAN": 0.68}, "absorbed_light_that_frees_the_carrier_eV": {"HSE06": 6.96, "DD-r²SCAN": 8.09, "HISS": 7.77, "r²SCAN": 6.68}, "doubts_on_the_cross_section": "In HSE06 the capture releases over three times its relaxation energy, where one vibration gives far too little, and other routes usually take over. An attractive centre often captures much faster through its hydrogen-like states.", "direct_multiphonon_cross_section_at_300_K_cm²": {"HSE06": "under 1e-24", "DD-r²SCAN": "under 1e-24", "HISS": "under 1e-24", "r²SCAN": "under 1e-24"}, "in_HSE06": {"coupling_eV_per_u½Å": 0.13, "coupling_taken_at": "Bi_Al(+1)", "Sommerfeld_factor_at_300_K": 20.0}}, "hole_capture": {"reaction": "Bi_Al(+1) + h⁺ → Bi_Al(+2)", "centre": "repulsive", "energy_released_eV": {"HSE06": 2.53, "DD-r²SCAN": 3.58, "HISS": 3.22, "r²SCAN": 1.68}, "barrier_on_the_curves_eV": {"r²SCAN": 0.06}, "Marcus's_barrier_eV": {"HSE06": 0.2, "DD-r²SCAN": 0.6, "HISS": 0.38, "r²SCAN": 0.02}, "emitted_light_eV": {"HSE06": 1.16, "DD-r²SCAN": 2.06, "HISS": 1.67, "r²SCAN": 0.47}, "its_width_at_0_K_eV": {"HSE06": 0.63, "DD-r²SCAN": 0.66, "HISS": 0.67}, "absorbed_light_that_frees_the_carrier_eV": {"HSE06": 4.07, "DD-r²SCAN": 5.28, "HISS": 4.94, "r²SCAN": 3.11}, "doubts_on_the_cross_section": "With the coupling at Bi_Al(+1) instead, HSE06 gives 8.3e-22 cm².", "direct_multiphonon_cross_section_at_300_K_cm²": {"HSE06": 1.5e-20, "DD-r²SCAN": "under 1e-24", "HISS": 1.3e-22, "r²SCAN": 1.7e-18}, "in_HSE06": {"coupling_eV_per_u½Å": 0.015, "coupling_taken_at": "Bi_Al(+2)", "Sommerfeld_factor_at_300_K": 0.0013, "coefficient_at_300_K_cm³_per_s": 1.2e-13, "cross_section_cm²": {"150 K": 9.4e-22, "450 K": 8.4e-20}, "its_activation_energy_near_300_K_eV": 0.11}}, "agreement_between_methods": {"the_level_lies": {"in the gap's lower half": "HSE06, DD-r²SCAN, HISS and r²SCAN"}, "the_lower_barrier_on_the_curves_is": {"the hole's": "HSE06, DD-r²SCAN, HISS and r²SCAN"}, "the_electron's_capture_is": {"inverted": "HSE06, DD-r²SCAN, HISS and r²SCAN"}, "the_hole's_capture_is": {"inverted": "HSE06, DD-r²SCAN, HISS and r²SCAN"}, "range_of_λ_among_the_hybrids_as_percent_of_its_mean": 11}, "atoms_in_HSE06": {"orbital_that_takes_the_carrier": "By Löwdin's projections at x = 0.5 and one k-point, which can make like atoms differ, it has 34% on Bi1 (mostly s), 13% on O1 (mostly p), 13% on O3 (mostly p), 13% on O2 (mostly p), 6% on O5 (mostly p) and 6% on O4 (mostly p), and 1% on the half of the atoms that is furthest from the defect.", "bonds_and_near_distances_that_change_most_Å_from_+2_to_+1": ["O4–Bi1 2.095 → 2.217", "O6–Bi1 2.095 → 2.217", "O5–Bi1 2.095 → 2.217", "O2–Bi1 1.994 → 2.075", "O3–Bi1 1.994 → 2.075", "O1–Bi1 1.994 → 2.075"], "columns": "atom | place at x = 0, in Å from the defect's middle | move to x = 1, in Å | moments at x = 0 and 1, in μB | Bader charges likewise", "nearest_atoms": ["Bi1 | 0.00 0.00 0.00 | 0.00 0.00 0.14 | 0.00 0.24 | 2.74 2.32", "O1 | -0.83 1.62 0.80 | -0.06 0.13 -0.01 | 0.00 0.17 | -1.45 -1.51", "O2 | 1.82 -0.09 0.80 | 0.15 -0.01 -0.01 | 0.00 0.17 | -1.45 -1.51", "O3 | -0.99 -1.53 0.80 | -0.09 -0.12 -0.01 | 0.00 0.17 | -1.45 -1.52", "O4 | 0.81 -1.28 -1.45 | 0.00 -0.01 -0.02 | 0.00 0.06 | -1.53 -1.59", "O5 | -1.51 -0.06 -1.45 | -0.01 0.00 -0.02 | 0.00 0.06 | -1.53 -1.59", "O6 | 0.71 1.34 -1.45 | 0.00 0.01 -0.02 | 0.00 0.06 | -1.53 -1.59"]}, "curves_in_HSE06": {"columns": "x | Q in u½Å | the cell's energy in eV above its own minimum, of Bi_Al(+2) | of Bi_Al(+1). Brackets mark a point that the curve leaves out, as one charge's electrons are changing their state there or before it, and a dash one that wasn't obtained.", "points": ["-1.51 | -3.90 | 2.607 | (7.212)", "-1.12 | -2.89 | 1.408 | 5.223", "-0.74 | -1.92 | 0.609 | 3.542", "-0.37 | -0.96 | 0.148 | 2.178", "0.00 | 0.00 | 0.000 | 1.151", "0.25 | 0.65 | 0.065 | 0.642", "0.50 | 1.29 | 0.255 | 0.282", "0.75 | 1.94 | 0.562 | 0.070", "1.00 | 2.59 | 0.977 | 0.000", "1.35 | 3.50 | 1.725 | 0.134", "1.75 | 4.53 | 2.755 | 0.588", "2.17 | 5.62 | 4.008 | 1.383", "2.63 | 6.82 | (5.512) | 2.576"]}, "host_crystal": {"primitive_cell_Å": ["-4.7596 0.0000 0.0000", "2.3798 -4.1219 0.0000", "-2.3798 1.3740 4.3321"], "supercell_matrix": [[-2, -3, -1], [0, 2, -1], [3, 0, -1]], "nearest_image_Å": 12.7, "means_over_directions_in_r²SCAN": {"optical_permittivity": 3.1, "static_permittivity": 10.1, "mean_longitudinal_optical_phonon_meV": 108}, "masses_of_one_band_and_valley_in_HSE06": {"electron": {"density_of_states": 0.38, "harmonic_mean": 0.38}, "hole": {"density_of_states": 2.1, "harmonic_mean": 0.9}}}, "run_times": ["HSE06 relaxation and search for lower electronic states in our DFT code, 3 runs (190 atoms): 17 to 18 s each on one H100.", "HSE06 in our DFT code: both charges' relaxations, the points of both curves, and the searches for lower electronic states (190 atoms): 144 s on one H100.", "HSE06 relaxation of the perfect supercell, and band edges in the primitive cell, in our DFT code (190 atoms): 22 s on one H200.", "HSE06 electron–phonon couplings with the band edges in our DFT code (190 atoms): 140 s on one H100.", "DD-r²SCAN in our DFT code: both charges' relaxations, the points of both curves, and the searches for lower electronic states (190 atoms): 188 s on one H100.", "DD-r²SCAN relaxation of the perfect supercell, and band edges in the primitive cell, in our DFT code (190 atoms): 14 s on one H200.", "HISS in our DFT code: both charges' relaxations, the points of both curves, and the searches for lower electronic states (190 atoms): 274 s on one H100.", "HISS relaxation of the perfect supercell, and band edges in the primitive cell, in our DFT code (190 atoms): 28 s on one H200.", "r²SCAN in our DFT code: both charges' relaxations, the points of both curves, and the searches for lower electronic states (190 atoms): 745 s on 32 vCPUs (AMD EPYC 9755).", "r²SCAN relaxation of the perfect supercell, and band edges in the primitive cell, in our DFT code (190 atoms): 12 s on 32 vCPUs (AMD EPYC)."]}